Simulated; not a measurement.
{"formula": "CaAg(SeO4)2", "space_group": "C2/m", "property": "dielectric response", "method": {"name": "r²SCAN finite displacements for the vibrations and the Born charges, by forces and Berry phases, and HSE06 perturbation theory for the electronic permittivity, at 0 K, in its magnetic order and averaged over that order's domains", "program": "dft", "known_error": "In our tests of this method on magnetic insulators in which HSE06 gave a value, most of them with a U, the electronic permittivity was typically 5% from the measured one (12 crystals, whose mean errors reached 10%), and the static one typically 7% (15, many measured at room temperature, whose mean errors reached 21%), but no tested crystal had a moment on a 4d or 5d metal."}, "notes": ["Perturbation theory here doesn't take r²SCAN with spin, so the electronic permittivity is HSE06's, on the same structure.", "The indices and the reflectance, at normal incidence, hold well below the gap and above the vibrations, and the polarisability is by Clausius and Mossotti's relation. A single permittivity is a mean over directions, and the single index and the reflectance follow from the mean electronic permittivity. The principal indices are listed lowest first, and the birefringence is their spread.", "Tensors have x along a and y in the plane of a and b, and a Born tensor is that of the atom at its site's listed position, with a row for each direction of the field. An element's sites are numbered in the structure's order.", "The listed frequencies are harmonic, at Γ and transverse, with each degenerate set given once. Stability away from Γ wasn't calculated.", "The remaining notes are on the crystal's structure and ground state.", "r²SCAN can choose the wrong magnetic order, or give one to a crystal that really has none."], "caution": "Some of these results are doubtful; see the notes after them.", "structure": {"cell": {"a": 8.411, "b": 5.752, "c": 7.362, "beta": 94.75}, "sites": [["Ag", "2a", 0, 0, 0], ["Ca", "2c", 0, 0, 0.5], ["Se", "4i", 0.3591, 0, 0.2421], ["O", "4i", 0.25, 0, 0.0441], ["O", "4i", 0.2587, 0, 0.4216], ["O", "8j", 0.0273, 0.2648, 0.7505]], "relaxed_in": "r²SCAN", "starting_structure": "a calculated one, made by putting other elements into a structure from the Materials Project or the Crystallography Open Database and relaxing it with the learned potential PET-OMat"}, "values": {"static_permittivity": null, "electronic_permittivity": 3.3, "ionic_permittivity": null, "refractive_index": 1.82, "principal_refractive_indices": [1.722, 1.771, 1.95], "birefringence": 0.227, "reflectance_below_the_gap": 0.084, "electronic_polarisability_Å3_per_formula_unit": 18.4, "static_permittivity_tensor": null, "electronic_permittivity_tensor": [[3.69, 0, 0.28], [0, 3.14, 0], [0.28, 0, 3.07]], "born_charges_e": [{"site": "Ag", "mean": 2.29, "tensor": [[2.93, 0, -0.28], [0, 2.19, 0], [0.57, 0, 1.76]]}, {"site": "Ca", "mean": 2.71, "tensor": [[2.4, 0, 0.56], [0, 2.51, 0], [-0.76, 0, 3.22]]}, {"site": "Se", "mean": 4.0, "tensor": [[4.21, 0, 1.64], [0, 4.24, 0], [-0.15, 0, 3.55]]}, {"site": "O1", "mean": -1.51, "tensor": [[-2.24, 0, -1.51], [0, -0.76, 0], [-0.77, 0, -1.54]]}, {"site": "O2", "mean": -1.6, "tensor": [[-1.89, 0, 0.22], [0, -1.09, 0], [0.89, 0, -1.83]]}, {"site": "O3", "mean": -1.69, "tensor": [[-1.37, -0.91, -0.24], [-0.73, -2.37, -0.06], [0.06, -0.04, -1.34]]}], "infrared_active_frequencies_cm-1": [30, 88, 119, 141, 149, 198, 204, 253, 290, 345, 364, 369, 386, 472, 793, 812, 830, 903], "permittivity_that_each_adds": null, "other_optical_frequencies_cm-1": [71, 99, 117, 141, 193, 255, 331, 342, 371, 393, 482, 774, 824, 836, 936], "highest_polar_longitudinal_frequency_cm-1": 958}, "ground_state": {"method": "r²SCAN", "program": "dft", "energy_above_hull_meV_per_atom": 34, "magnetic_order": "antiferromagnetic"}, "notes_on_the_results": {"notes": ["Those differ slightly, which adds to the error of any difference between the runs, and can by itself fail a check.", "The static permittivity is too unsure to count as a result. It rests on a polar vibration so soft, at 30 cm⁻¹, that a small error in the forces would change it by more than a fifth. As calculated, the static permittivity would be 19.3 along b, and from 5.46 to 8.12 in the plane of a and c, with a mean of 11.0. The polar vibrations' mean frequency, weighted by what each adds and taken over inverse squares, is only roughly 44 cm⁻¹.", "The lowest optical vibration's kinetic energy is 79% O and 20% Ca, and the highest one's 82% O and 18% Se.", "Where the gap without exact exchange is narrow or closed, as it is here, HSE06's electronic permittivity can be far off.", "The structure's symmetry forbids piezoelectricity.", "For comparison, the crystal was relaxed again and calculated wholly in PBEsol, with a U of 5 eV on Ag. Its volume there is 2.1% larger, and its space group is P-1. Its gap on the k-mesh is then 0.89 eV. That gives a mean electronic permittivity of 3.96 and a static one of 10.1, with the lowest vibration at 44 cm⁻¹. That relaxation, and any run in PBEsol with phonons or Berry phases, count in this record's times, but not in its values.", "The remaining notes are on the crystal's structure and ground state.", "Without a U, the gap in r²SCAN of a compound with moments on an open d shell can be several times too narrow."]}, "run_times": {"this_property": ["r²SCAN finite-difference Γ-point phonons with their ground state (24 atoms, 112 k-points, spin-polarised): 30 min on 16 vCPUs (Intel Xeon).", "r²SCAN single point with Berry-phase polarisation, 37 runs (24 atoms, 160 k-points, spin-polarised): 31 s to 2.4 min each on 16 vCPUs, summing to 50 min.", "HSE06 single point (24 atoms, 36 k-points, spin-polarised): 33 s on 16 vCPUs (AMD EPYC).", "HSE06 DFPT permittivity and Born charges with their ground state (24 atoms, 36 k-points, further k-points of its own for the field's response, spin-polarised): 17 min on 32 vCPUs (Intel Xeon).", "r²SCAN finite-difference Γ-point phonons with their ground state (24 atoms, 504 k-points, spin-polarised): 8.0 h on 16 vCPUs (Intel Xeon).", "PBEsol+U single point, 4 runs (24 atoms, spin-polarised): from 6 s (36 k-points) to 23 s (128 k-points) on 16 vCPUs (AMD EPYC), summing to 59 s.", "PBEsol+U single point, 2 runs (24 atoms, 16 k-points, spin-polarised, light settings): 12 to 13 s each on 4 vCPUs (AMD EPYC).", "PBEsol+U search for the lowest filling of the orbitals, 2 runs (24 atoms, 12 k-points, spin-polarised, light settings): 12 to 17 s each on 4 vCPUs (AMD EPYC).", "PBEsol+U relaxation, 2 runs (24 atoms, spin-polarised): 17 s (72 k-points, 2 steps) and 44 s (54 k-points, 13 steps) on 16 vCPUs (AMD EPYC).", "PBEsol+U single point with band energies, 2 runs (24 atoms, 112 k-points, spin-polarised): 29 s (bands at 44 k-points) and 40 s (bands at 215 k-points) on 16 vCPUs (AMD EPYC).", "PBEsol+U DFPT Γ-point phonons, permittivity and Born charges with their ground state (24 atoms, 72 k-points, further k-points of its own for the field's response, spin-polarised): 7.3 min on 16 vCPUs (Intel Xeon).", "PBEsol+U DFPT Γ-point phonons with their ground state (24 atoms, 300 k-points, spin-polarised): 21 min on 16 vCPUs (Intel Xeon).", "Together these used 166 vCPU-hours."]}}